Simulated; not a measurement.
{"property": "hyperfine couplings of a paramagnetic defect, as ESR and ENDOR would see them", "host": "orthorhombic Si₂N₂O", "formula": "Si2N2O", "defect": "N on a site of O", "symbol": "N_O", "charge": 1, "spin_S": "1", "method": "Every coupling is calculated by DFT, and not measured, in the plane-wave PAW program VASP 6.6.1 (a patched build), with the tensors as in Szász, Hornos, Marsman and Gali (Phys. Rev. B 88, 075202). Each is under its method's name: the screened hybrid HSE06; DD-PBE0, an unscreened hybrid with a share of 1/ε∞ = 0.311 of exact exchange (with ε∞ from r²SCAN in our DFT code); the meta-GGA r²SCAN; or the GGA PBEsol. With less exact exchange a trapped carrier tends to spread further. The cell has 160 sites, on r²SCAN's lattice from our DFT code, with the Γ point alone, a cutoff of 400 eV and the PAW files N, O and Si_GW. The starting structure and the spin came from an earlier search over sites, shapes and spins, in r²SCAN and HSE06 in our DFT code. HSE06 relaxed it at that spin, aiming at forces under 0.05 eV/Å. Each method was then made self-consistent at that one structure and spin, from HSE06's orbitals. The contact term includes VASP's perturbative term for the core's polarisation at N and O, which VASP finds with a GGA's potential in every method. It leaves out the frozen core's polarisation at Si. The calculation is scalar-relativistic, with no spin–orbit coupling, and so has no g shift and no orbital term. It has no vibrations either. Nuclear spins, moments and abundances are from EasySpin's table, after Stone (IAEA INDC(NDS)-0658 and 0650).", "lab_check": "For nuclei other than transition-metal guests' own, the method passed its check against 73 measured couplings of 45 centres: HSE06's median error in a coupling's size was 7%, with 65 within 30%. DD-PBE0's was 7%, r²SCAN's 10% and PBEsol's 19%. HSE06's median error in 16 measured quadrupole couplings' sizes was 8%, and 58 of 71 centres had the point group of their source's model. Signs weren't checked, and many of the measured values were read from abstracts or from others' tables. Another 8 measured centres have no finished calculation.", "known_error": "In tests in HSE06 on a few centres, the largest coupling of the atom with the most spin changed by up to 7% in a cell twice as large (5 centres, in SiC, AlN, Si₃N₄ and HfO₂), by up to 3% with a higher cutoff and finer grids (9 centres), and by under 1% when relaxed further (10). In the first two of those tests, weaker couplings changed by up to 11% and 6%. All of those were at the Γ point. For five more centres in smaller cells of InGaZnO₄, In₂O₃ and ZnO, three of them at a mean-value point, the higher cutoff and finer grids changed none by over 4%. In narrower gaps the spin reaches further, and the errors are larger: for Se⁺ in Si, in PBEsol, 512 sites on a mesh changed the nearest Si's coupling by about 20%, and a weaker one by over a factor of two. Each PAW file was tested on a few small radicals or free ions, against all-electron X2C in PySCF in the same functional, with the coupling's operator by our own code. Each isotope below has VASP's error in a for the worst test with s-like spin, and for the worst with pure p or d spin, whose a comes from polarisation alone, where there was such a test. Those errors are percentages of the all-electron HSE06 value, and a positive one lies on the side away from zero. With p or d spin, much of r²SCAN's and PBEsol's difference from HSE06 in a is this error in the core's treatment, so b and the atoms' spins compare the functionals more fairly. The field gradients weren't tested in that way. Quadrupole couplings of B, Zn, Ga, Ge and In may be somewhat off. Searching 61 defects again, with three times the random moves, found a lower state at 7 of their 183 stable charges (4%).", "definitions": "Couplings are for H = S·A·I, with the state's whole spin S, and include the sign of the isotope's magnetic moment. The isotropic part a is the contact term. The axial part b is half of the dipolar principal value of largest size, so an axial tensor has a + 2b along its axis and a − b across it. At g = 2, 28.0 MHz splits a line by 1 mT. Vzz is the electric field gradient's principal value of largest size, and η is |Vxx − Vyy|/|Vzz|. In the methods other than HSE06, b and Vzz are from the principal values whose axes lie nearest to HSE06's. An atom's spin is the net spin, in electrons, of all the space that is nearer to it than to any other atom, so a vacancy's is shared among its neighbours. The parts by angular momentum are those within its PAW sphere, which misses much of a diffuse orbital and can take in some of a neighbour's. Places are in Å from the defect's middle. They and the axes are in the Cartesian frame of the primitive cell below. A small v is a vacancy.", "notes": ["DD-PBE0 gathers the spin more tightly, and has a force of 0.4 eV/Å at this structure. In a host that screens so weakly HSE06 can still spread a hole too far."], "structure_in_HSE06": {"in_words": "One N lies on a 2-fold site of O, with 2 Si at 1.77 Å.", "atoms_as_element_x_y_z_spin": ["N 0.00 0.00 0.00 1.54", "Si 1.75 0.24 -0.16 -0.02", "Si -1.75 0.25 -0.16 -0.02"]}, "spin_on_all_atoms_by_element": {"HSE06": {"N": 1.99, "O": 0.03, "Si": -0.02}, "DD-PBE0": {"N": 2.0, "O": 0.02, "Si": -0.02}, "r²SCAN": {"N": 1.98, "O": 0.05, "Si": -0.03}, "PBEsol": {"N": 1.92, "O": 0.07, "Si": 0.01}}, "isotopes": {"¹⁴N": {"I": "1", "γ/2π_MHz/T": 3.078, "Q_barn": 0.02044, "natural_abundance_percent": 99.632, "tests_on_radicals": {"with s-like spin": {"all_electron_a_in_HSE06_MHz": 127, "VASP's_error_percent": {"HSE06": 2, "r²SCAN": 13, "PBEsol": 5}}, "with pure p spin": {"all_electron_a_in_HSE06_MHz": 26.2, "VASP's_error_percent": {"HSE06": 6, "r²SCAN": 67, "PBEsol": 22}}, "VASP's_error_in_b_in_HSE06_percent": 3}}, "²⁹Si": {"I": "1/2", "γ/2π_MHz/T": -8.465, "natural_abundance_percent": 4.6832, "tests_on_radicals": {"with s-like spin": {"all_electron_a_in_HSE06_MHz": -416, "VASP's_error_percent": {"HSE06": 1, "r²SCAN": -5, "PBEsol": 2}}, "with pure p spin": {"all_electron_a_in_HSE06_MHz": -145, "VASP's_error_percent": {"HSE06": 3, "r²SCAN": -15, "PBEsol": 8}}, "VASP's_error_in_b_in_HSE06_percent": -1}}, "¹⁷O": {"I": "5/2", "γ/2π_MHz/T": -5.774, "Q_barn": -0.0256, "natural_abundance_percent": 0.038, "tests_on_radicals": {"with s-like spin": {"all_electron_a_in_HSE06_MHz": -275, "VASP's_error_percent": {"HSE06": 3, "r²SCAN": 15, "PBEsol": 6}}, "with pure p spin": {"all_electron_a_in_HSE06_MHz": -58.8, "VASP's_error_percent": {"HSE06": 5, "r²SCAN": 69, "PBEsol": 19}}, "VASP's_error_in_b_in_HSE06_percent": 2}}}, "about_the_shells": "No symmetry was imposed on the runs. The approximate point group has those of the crystal's operations that keep the nearby atoms within 0.07 Å (0.2 Å in a flexible network, if its bonds match), and the main spins and their couplings within 15%, in HSE06 or on a mesh if one was run. Spins and tensors are averaged over it, since the supercell and its k-point often have less symmetry than the defect. Where they split like nuclei by more than that, the group found is too low. A shell is the nuclei of one element that lie about as far from the defect's middle and whose principal values match within about 5% of the largest, by symmetry or by chance. Its values are their mean, and its place, neighbours and axis are those of one of them. Only the defect's own atoms, those with the most spin and the most strongly coupled are given, and none that lies nearly as close to the defect's image in the next cell. The values are for one frozen structure, whose spin can be gathered on fewer atoms than ESR finds. A real centre that hops or tunnels between like distortions shows their average, and one on another of the host's sites may differ.", "approximate_point_group": "Cs", "shells": [{"nucleus": "¹⁴N", "count": 1, "role": "the defect's own and the one with the most spin in HSE06", "place_Å": "0.00 0.00 0.00", "neighbours": "2 Si at 1.77 Å", "spin_on_each_atom": {"HSE06": 1.54, "DD-PBE0": 1.6, "r²SCAN": 1.411, "PBEsol": 1.251}, "spin_in_its_sphere_in_HSE06": {"s": 0.035, "p": 1.019}, "isotropic_a_MHz": {"HSE06": 22.1, "DD-PBE0": 24.0, "r²SCAN": 40.2, "PBEsol": 14.4}, "core's_part_of_a_in_HSE06_MHz": -38.3, "axial_b_MHz": {"HSE06": -19.4, "DD-PBE0": -20.2, "r²SCAN": -17.8, "PBEsol": -15.2}, "principal_values_in_HSE06_MHz": [42.6, 40.5, -16.7], "axis_of_b_in_HSE06": "1.00 0.00 0.00", "quadrupole_coupling_eQVzz/h_MHz": {"HSE06": -3.91, "DD-PBE0": -4.19, "r²SCAN": -3.31, "PBEsol": -2.55}, "η_in_HSE06": 0.12}, {"nucleus": "²⁹Si", "count": 2, "place_Å": "1.75 0.24 -0.16", "from_the_nearest_atom_with_the_most_spin_Å": 1.77, "neighbours": "4 N at 1.69 to 1.77 Å", "spin_on_each_atom": {"HSE06": -0.016, "DD-PBE0": -0.016, "r²SCAN": -0.02, "PBEsol": -0.007}, "spin_in_its_sphere_in_HSE06": {"s": -0.006, "p": -0.018, "d": 0.001}, "isotropic_a_MHz": {"HSE06": 22.5, "DD-PBE0": 23.3, "r²SCAN": 23.7, "PBEsol": 18.7}, "axial_b_MHz": {"HSE06": -0.39, "DD-PBE0": -0.39, "r²SCAN": -0.17, "PBEsol": -0.32}, "principal_values_in_HSE06_MHz": [23.0, 22.7, 21.7], "axis_of_b_in_HSE06": "0.97 -0.07 -0.22"}, {"nucleus": "¹⁴N", "count": 2, "place_Å": "2.00 0.37 -1.83", "from_the_nearest_atom_with_the_most_spin_Å": 2.73, "neighbours": "3 Si at 1.69 to 1.74 Å", "spin_on_each_atom": {"HSE06": 0.084, "DD-PBE0": 0.075, "r²SCAN": 0.1, "PBEsol": 0.108}, "spin_in_its_sphere_in_HSE06": {"s": 0.004, "p": 0.061}, "isotropic_a_MHz": {"HSE06": 3.75, "DD-PBE0": 3.77, "r²SCAN": 4.83, "PBEsol": 3.46}, "core's_part_of_a_in_HSE06_MHz": -2.29, "axial_b_MHz": {"HSE06": 2.46, "DD-PBE0": 2.27, "r²SCAN": 2.84, "PBEsol": 2.87}, "principal_values_in_HSE06_MHz": [8.67, 1.32, 1.27], "axis_of_b_in_HSE06": "0.91 0.32 -0.25", "quadrupole_coupling_eQVzz/h_MHz": {"HSE06": -1.72, "DD-PBE0": -1.81, "r²SCAN": -1.48, "PBEsol": -1.38}, "η_in_HSE06": 0.07}, {"nucleus": "¹⁴N", "count": 2, "place_Å": "1.99 1.73 0.62", "from_the_nearest_atom_with_the_most_spin_Å": 2.71, "neighbours": "3 Si at 1.70 to 1.74 Å", "spin_on_each_atom": {"HSE06": 0.075, "DD-PBE0": 0.068, "r²SCAN": 0.087, "PBEsol": 0.097}, "spin_in_its_sphere_in_HSE06": {"s": 0.003, "p": 0.056}, "isotropic_a_MHz": {"HSE06": 3.42, "DD-PBE0": 3.48, "r²SCAN": 4.32, "PBEsol": 2.94}, "core's_part_of_a_in_HSE06_MHz": -2.08, "axial_b_MHz": {"HSE06": 2.15, "DD-PBE0": 1.99, "r²SCAN": 2.41, "PBEsol": 2.47}, "principal_values_in_HSE06_MHz": [7.72, 1.39, 1.16], "axis_of_b_in_HSE06": "0.94 0.13 0.31", "quadrupole_coupling_eQVzz/h_MHz": {"HSE06": -1.81, "DD-PBE0": -1.89, "r²SCAN": -1.61, "PBEsol": -1.49}, "η_in_HSE06": 0.07}, {"nucleus": "¹⁴N", "count": 2, "place_Å": "-2.51 -1.04 0.62", "from_the_nearest_atom_with_the_most_spin_Å": 2.79, "neighbours": "3 Si at 1.69 to 1.74 Å", "spin_on_each_atom": {"HSE06": 0.05, "DD-PBE0": 0.044, "r²SCAN": 0.062, "PBEsol": 0.066}, "spin_in_its_sphere_in_HSE06": {"s": 0.001, "p": 0.038}, "isotropic_a_MHz": {"HSE06": 0.71, "DD-PBE0": 0.79, "r²SCAN": 1.21, "PBEsol": 0.28}, "core's_part_of_a_in_HSE06_MHz": -1.44, "axial_b_MHz": {"HSE06": 1.53, "DD-PBE0": 1.4, "r²SCAN": 1.83, "PBEsol": 1.78}, "principal_values_in_HSE06_MHz": [3.77, -0.83, -0.8], "axis_of_b_in_HSE06": "0.99 -0.13 0.05", "quadrupole_coupling_eQVzz/h_MHz": {"HSE06": -1.73, "DD-PBE0": -1.79, "r²SCAN": -1.53, "PBEsol": -1.5}, "η_in_HSE06": 0.06}, {"nucleus": "²⁹Si", "count": 2, "place_Å": "2.89 3.01 -0.16", "from_the_nearest_atom_with_the_most_spin_Å": 4.17, "neighbours": "1 O at 1.62 Å and 3 N at 1.71 to 1.74 Å", "spin_on_each_atom": {"HSE06": 0.003, "DD-PBE0": 0.003, "r²SCAN": 0.003, "PBEsol": 0.004}, "spin_in_its_sphere_in_HSE06": {"p": 0.001, "d": 0.001}, "isotropic_a_MHz": {"HSE06": -2.22, "DD-PBE0": -2.05, "r²SCAN": -2.4, "PBEsol": -3.32}, "axial_b_MHz": {"HSE06": -0.37, "DD-PBE0": -0.36, "r²SCAN": -0.37, "PBEsol": -0.37}, "principal_values_in_HSE06_MHz": [-2.96, -1.95, -1.77], "axis_of_b_in_HSE06": "0.32 0.85 -0.41"}, {"nucleus": "¹⁷O", "count": 2, "place_Å": "4.44 2.65 0.08", "from_the_nearest_atom_with_the_most_spin_Å": 5.18, "neighbours": "2 Si at 1.62 to 1.63 Å", "spin_on_each_atom": {"HSE06": 0.004, "DD-PBE0": 0.003, "r²SCAN": 0.005, "PBEsol": 0.007}, "spin_in_its_sphere_in_HSE06": {"p": 0.003}, "isotropic_a_MHz": {"HSE06": -1.49, "DD-PBE0": -1.34, "r²SCAN": -1.97, "PBEsol": -2.11}, "core's_part_of_a_in_HSE06_MHz": 0.23, "axial_b_MHz": {"HSE06": -0.35, "DD-PBE0": -0.31, "r²SCAN": -0.47, "PBEsol": -0.58}, "principal_values_in_HSE06_MHz": [-2.2, -1.17, -1.1], "axis_of_b_in_HSE06": "0.73 0.53 -0.44", "quadrupole_coupling_eQVzz/h_MHz": {"HSE06": -5.3, "DD-PBE0": -5.34, "r²SCAN": -5.03, "PBEsol": -4.97}, "η_in_HSE06": 0.07}, {"nucleus": "²⁹Si", "count": 2, "place_Å": "1.58 1.89 -2.59", "from_the_nearest_atom_with_the_most_spin_Å": 3.57, "neighbours": "1 O at 1.62 Å and 3 N at 1.71 to 1.74 Å", "spin_on_each_atom": {"HSE06": 0.0, "DD-PBE0": 0.0, "r²SCAN": 0.0, "PBEsol": 0.001}, "spin_in_its_sphere_in_HSE06": {"p": -0.001}, "isotropic_a_MHz": {"HSE06": 1.79, "DD-PBE0": 1.66, "r²SCAN": 2.42, "PBEsol": 2.19}, "axial_b_MHz": {"HSE06": -0.26, "DD-PBE0": -0.27, "r²SCAN": -0.23, "PBEsol": -0.21}, "principal_values_in_HSE06_MHz": [2.11, 1.97, 1.28], "axis_of_b_in_HSE06": "-0.43 -0.54 0.73"}], "zero_field_splitting": {"about": "It's for H = D(Sz² − S(S+1)/3) + E(Sx² − Sy²), and has only the electrons' magnetic dipole interaction, in one spin-polarised determinant. That leaves out spin–orbit coupling, which matters beside heavier atoms, or where two spins share one atom or a diatomic. It isn't corrected for spin contamination, which can change it by tens of per cent. A D or an E under about 150 MHz can be wholly the supercell's, and where E is near D/3, D's sign means little. Unless symmetry makes it zero, a small E beside a large D is rough, and is given only as a bound. It missed its check against 8 measured centres in diamond, SiC and h-BN: HSE06's median error in D's size was 42%, with 6 too large, and PBEsol's was 23%.", "D_MHz": {"HSE06": 38802, "DD-PBE0": 42143, "r²SCAN": 33522, "PBEsol": 23664}, "size_of_E_MHz": {"HSE06": "under 480", "DD-PBE0": "under 480", "PBEsol": "under 380"}, "axis_in_HSE06": "1.00 0.00 0.00"}, "agreement_between_methods": {"about": "Each is against HSE06. The overlap is 1 − Σ|s − s′|/Σ(|s| + |s′|) over all atoms, and is 1 where their spins are the same. The counts and the mean are over the shells above that have a principal value of 5 MHz or more in HSE06, and the mean is of the changes' sizes, in the principal value whose axis lies nearest to that of HSE06's largest.", "DD-PBE0": {"overlap_of_the_atoms'_spins": 0.97, "shells_with_the_same_sign_of_a": "4 of 4", "same_strongest_shell": true, "mean_change_in_the_largest_principal_value_percent": 4}, "r²SCAN": {"overlap_of_the_atoms'_spins": 0.93, "shells_with_the_same_sign_of_a": "4 of 4", "same_strongest_shell": true, "mean_change_in_the_largest_principal_value_percent": 22}, "PBEsol": {"overlap_of_the_atoms'_spins": 0.86, "shells_with_the_same_sign_of_a": "4 of 4", "same_strongest_shell": true, "mean_change_in_the_largest_principal_value_percent": 13}}, "host_crystal": {"space_group": "Cmc2_1", "primitive_cell_Å": ["0.0000 0.0000 4.8559", "4.4423 2.7505 0.0000", "-4.4423 2.7505 0.0000"], "supercell_matrix": [[-2, 2, 1], [-2, -2, -1], [0, -2, 1]], "nearest_image_Å": 13.5}, "run_times": ["a rough start in PBEsol or PBEsol+U, an HSE06 relaxation, and the couplings in HSE06 and then in the three other methods, in VASP (160 atoms): 4,494 s on 16 vCPUs (AMD EPYC)."]}